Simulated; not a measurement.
{"formula": "TaAs", "space_group": "P-6m2", "property": "optical response and colour of a metal", "method": {"name": "r²SCAN", "program": "dft", "known_error": "In our tests on 21 metals, its reflectance near 633 nm missed the measured one by 4 percentage points in the median, but by 19 to 28 in copper, TiN and AuAl₂, and in an earlier test by 38 in VN."}, "notes": ["The spectrum is that of independent particles, without local fields or spin–orbit coupling. The free electrons' damping isn't calculated, but taken as 0.1 eV. The transitions between bands are smeared by 0.1 eV, and their lifetimes, which would smooth peaks and dips, are left out.", "A reflectance is a flat surface's at normal incidence, and the colour is that of its mirror reflection in daylight. They and ε are means over polarisations. The film is free-standing and has that mean ε, and the sunlight is AM1.5G. The sphere is far smaller than the wavelength, and a value for a range is a mean over photon energy.", "The lowest plasmon is taken as the first energy at which ε₁ rises through zero with an ε₂ under 2, or under 5 if that zero is sharp. The strongest peak of energy loss can lie far higher. Over 8 eV ε₁ often grazes zero, so the plasmon can be many eV wide, and another zero could have counted. Its energy hasn't been tested against measurement."], "values": {"unscreened_plasma_energy_of_free_electrons_eV": 1.92, "least_unscreened_plasma_energy_over_polarisations_eV": 1.68, "polarisation_of_plasmon_and_onset": "along c", "lowest_plasmon_eV": 21.1, "interband_onset_eV": null, "reflectance_percent": {"450 nm": 45, "550 nm": 49, "633 nm": 51, "650 nm": 51}, "permittivity_at_633_nm": {"ε1": 12, "ε2": 23}, "interband_ε2": {"0.5 eV": 16, "0.75 eV": 19, "1 eV": 18, "1.25 eV": 18, "1.5 eV": 20, "2 eV": 23, "3 eV": 14, "5 eV": 17}, "colour_CIELAB": {"L*": 75, "a*": 0, "b*": 4, "C*": 4}, "sunlight_absorbed_by_an_opaque_piece_percent": 51, "daylight_through_a_10_nm_film_percent": 21, "width_of_hyperbolic_range_eV": 0.0, "absorption_of_a_small_sphere_in_water_um2_per_um3": {"400 to 700 nm": 11, "700 to 1350 nm": 2.9}, "mean_interband_ε2_from_800_to_2500_nm": 18}, "structure": {"cell": {"a": 3.408, "c": 3.451}, "sites": [["Ta", "1a", 0, 0, 0], ["As", "1d", "1/3", "2/3", 0.5]], "relaxed_in": "r²SCAN", "starting_structure": "a calculated one from the Open Quantum Materials Database"}, "ground_state": {"method": "r²SCAN", "program": "dft", "energy_above_hull_meV_per_atom": 0, "magnetic_order": "none"}, "notes_on_the_results": {"notes": ["The free electrons' plasma energy is 1.92 eV (1.7 across c and 2.3 along c). The plasmon is given for light polarised along c, where the crystal conducts best. That polarisation's ε₁ first rises through zero at 0.34 eV, but with an ε₂ of 19 that is too damped to count as a plasmon. The lowest zero that is sharp, or has little loss, is the plasmon at 21.10 eV.", "Up to 8 eV, the mean ε₂ of the transitions between bands has local peaks of 24 at 1.8 eV, 16 at 3.6 eV and 17 at 5.0 eV. For light polarised along c, the ε₂ of the transitions between bands is already over 1 at 0.3 eV, the lowest energy that is looked at, so no onset is given. A clear window, in which it stays under 1 just above the plasmon, is looked for only where the plasmon lies under 5 eV.", "At 633 nm, depending on the polarisation, it reflects 49% across c and 54% along c, a contrast of 6 points by the unrounded values.", "The absorption of a small sphere of it in water has no strong, clear peak between 0.5 and 5 eV, but rises to 25 μm² per μm³ by 5 eV. The sphere's plasmon needs ε₁ near −3.5 and a small ε₂.", "From 5.20 eV to 5.96 eV, ε₁ is negative for one polarisation and positive for another, and that is the widest of several such stretches. But to count as hyperbolic it has to be larger in size than ε₂ in both, and no such range is 0.05 eV wide. Within that stretch it comes nearest at 5.40 eV, where ε is 4.1 + 14i across c and −4.8 + 17i along c."]}, "run_times": {"this_property": ["r²SCAN single point with independent-particle optics (2 atoms, 13×13×13 k-mesh, 32 bands, k·p interpolation between the k-points): 16 s on 4 vCPUs (AMD EPYC)."]}}